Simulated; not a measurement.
{"formula": "Zr4AgN2", "space_group": "Cmcm", "property": "Bader charges", "method": {"name": "r²SCAN, with Bader's analysis of the density", "program": "our DFT code", "known_error": "In our tests on over 100 crystals, our DFT code's and VASP's mean charges of an element differed by 0.01 e in the median, and by about 0.3 e at most, in perchlorates, where our DFT code's match a calculation with all the electrons."}, "notes": ["Sites are numbered by element in the order of the structure's list, and are given only where an element's atoms differ by 0.05 e or more.", "A Bader charge is not an oxidation state: in a salt it's usually smaller, and in an alloy it also counts how the atoms share the space.", "Our own script averages the atoms' charges, and gives any maximum of the density on a bond between two like atoms of a non-metal or metalloid to those atoms.", "Electrons between the atoms, as in an electride, count as an atom's unless the density has a maximum there."], "structure": {"cell": {"a": 3.346, "b": 11.317, "c": 11.877}, "sites": [["Zr", "4a", 0, 0, 0], ["Zr", "4c", 0, 0.4194, 0.25], ["Zr", "8f", 0, 0.2578, 0.603], ["Ag", "4c", 0, 0.115, 0.25], ["N", "8f", 0, 0.3678, 0.0613]], "relaxed_in": "r²SCAN", "starting_structure": "a calculated one from the Alexandria database"}, "values": {"mean_charges_e": {"Zr": 1.45, "Ag": -1.82, "N": -1.98}, "charges_of_unlike_sites_e": {"Zr1": 1.67, "Zr2": 1.07, "Zr3": 1.52}, "mean_basin_volumes_Å3": {"Zr": 15.0, "Ag": 25.9, "N": 13.2}}, "ground_state": {"method": "r²SCAN", "program": "our DFT code", "energy_above_hull_meV_per_atom": 32, "magnetic_order": "none"}, "run_times": {"this_property": ["Our DFT code, r²SCAN single point with Bader charges (14 atoms, 450 k-points): 16 s on 16 vCPUs (AMD EPYC)."]}}